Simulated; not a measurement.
{"formula": "NdRh3C", "space_group": "Pm-3m", "property": "Seebeck coefficient against doping and temperature", "of": {"carriers": "holes"}, "method": {"name": "Boltzmann equation at a constant relaxation time, on HSE06's bands without spin–orbit coupling, as our own script fitted them to its levels and r²SCAN's", "program": "Our DFT code and BoltzTraP2 26.3.1", "known_error": "In our tests on five undoped semimetals at 300 K, it had the wrong sign in two, and missed the measured coefficients by 8 to 79 μV/K, while it gave another, Fe₂VAl, a false gap of about 1 eV. In later tests with our DFT code on ScAs and WSi₂, whose bands overlap by over 1 eV, it had the right signs, and missed their small coefficients by up to 7 μV/K. Our only test on a doped crystal whose bands overlap by over 0.1 eV in r²SCAN was Cu₃SbSe₄, which is really a semiconductor, and there it missed measured coefficients by up to 370 μV/K. Those tests were with spin–orbit coupling."}, "notes": ["Each mass is that of one parabolic band with as many holes and the same conductivity or Seebeck coefficient. Those are of the holes alone, and count the undoped crystal's own among them.", "While one sign of carrier conducts, the coefficient depends on how the relaxation time changes with energy, and not on its length. The second set of values has scattering in proportion to the density of states, which in doped crystals missed measurements by more, nearly always falling short, and sometimes had the wrong sign. Among undoped semimetals it had the measured sign in CoSi, NbP, NbAs, TaAs and ScAs, but on r²SCAN's bands not in Fe₂VAl.", "Doping only moves the Fermi level in the static crystal's bands, which is crude at 10²¹ per cm³. Phonon drag and polarons are left out, and whether the crystal can be so doped or so heated isn't calculated.", "The remaining notes are on the crystal's structure and ground state.", "Nd is calculated as trivalent, with its 4f electrons held in the core, so their moment and levels are left out. Its PAW file is pslibrary's, regenerated with an added f projector that was set by agreement with VASP."], "caution": "Some of these results are doubtful; see the notes after them.", "values": {"net_doping_per_cm3": [1e+18, 1e+19, 1e+20, 1e+21], "seebeck_coefficient_microvolt_per_K": {"300 K": [-5, -5, -5, 0], "600 K": [-8, -8, -8, 2], "900 K": [-9, -9, -8, 6]}, "seebeck_coefficient_with_scattering_by_density_of_states_microvolt_per_K": {"300 K": [4, 4, 4, 3], "600 K": [9, 9, 9, 3], "900 K": [12, 12, 11, 0]}, "conductivity_over_relaxation_time_1e18_per_ohm_m_s": {"300 K": [160, 160, 160, 150], "600 K": [160, 160, 160, 150], "900 K": [160, 160, 160, 160]}, "undoped_seebeck_coefficient_microvolt_per_K": {"300 K": -5, "600 K": -8, "900 K": -9}, "undoped_seebeck_coefficient_with_scattering_by_density_of_states_microvolt_per_K": {"300 K": 4, "600 K": 9, "900 K": 12}, "undoped_conductivity_over_relaxation_time_1e18_per_ohm_m_s": {"300 K": 160, "600 K": 160, "900 K": 160}, "undoped_carriers_of_each_sign_per_cm3": {"300 K": 1.3e+21, "600 K": 1.3e+21, "900 K": 1.3e+21}, "fermi_level_below_the_valence_band_top_eV": {"300 K": [1.83, 1.83, 1.84, 1.98], "600 K": [1.83, 1.84, 1.85, 1.98], "900 K": [1.84, 1.84, 1.85, 1.98]}, "conductivity_mass_in_electron_masses": {"300 K": [0.32, 0.32, 0.32, 0.34], "600 K": [0.32, 0.32, 0.33, 0.35], "900 K": [0.33, 0.33, 0.33, 0.35]}, "seebeck_mass_in_electron_masses": {"300 K": [0.23, 0.23, 0.23, 0.39], "600 K": [0.27, 0.27, 0.28, 0.43], "900 K": [0.32, 0.32, 0.33, 0.5]}, "highest_power_factor_over_relaxation_time_1e10_W_per_m_K2_s": {"600 K": 0.038, "900 K": 0.66}, "doping_at_that_power_factor_per_cm3": {"600 K": 1e+21, "900 K": 1e+21}, "seebeck_coefficient_at_that_power_factor_microvolt_per_K": {"600 K": 2, "900 K": 6}, "overlap_of_these_bands_eV": 2.19}, "structure": {"cell": {"a": 4.204}, "sites": [["Nd", "1a", 0, 0, 0], ["Rh", "3c", 0, 0.5, 0.5], ["C", "1b", 0.5, 0.5, 0.5]], "relaxed_in": "r²SCAN", "starting_structure": "a calculated one from the Materials Project"}, "ground_state": {"method": "r²SCAN", "program": "our DFT code", "energy_above_hull_meV_per_atom": 0, "magnetic_order_without_4f_moments": "none"}, "notes_on_the_results": {"notes": ["The bands are r²SCAN's, corrected by a fit to HSE06's own levels at 78 k-points. Near the edges the fit misses a point that is left out of it by about 10 meV, on average.", "The bands have an overlap of 2.19 eV, against an overlap of 1.67 eV in r²SCAN. A narrow gap or an overlap can change much with the method, and these results with it. The 4f electrons of Nd are held in the core. That leaves out their moments, which would scatter the carriers, and their levels, which may lie in the gap and trap them.", "Within 0.3 eV of their top, the valence bands have maxima at R (one valley). Valleys with a barrier of under 15 meV between them count as one.", "These bands leave out spin–orbit coupling, which our DFT code can't give with the PAW files that we made to hold 4f in the core. It would change the coefficient wherever it splits or moves a band's edge. In VASP's r²SCAN, the bands have an overlap of 1.60 eV with it, and an overlap of 1.67 eV without.", "BoltzTraP2 interpolated the bands from 645 k-points that symmetry leaves distinct, and misses further points in and around the overlap by about 3 meV.", "If the real crystal has a gap, even HSE06 may leave it too narrow or closed, since the structure was relaxed without one, which can move the bonds that set it.", "The undoped crystal's own electrons and holes change the coefficient by 10 μV/K or more up to 10²⁰ per cm³ at 300 K, up to 10²¹ at 600 K and up to 10²¹ at 900 K, and the second set's often at heavier doping and lower temperature too. Those values, of which some even have their sign reversed, hang on the overlap, and on giving electrons and holes the same relaxation time.", "The undoped values hang on the overlap, and the coefficient above all on the assumption that electrons and holes have the same relaxation time. At 300, 600 and 900 K the two sets disagree even in its sign, so the bands alone don't settle it.", "The highest power factor is sought among the dopings of 10¹⁷ to 10²¹ per cm³ that give the coefficient the carriers' own sign, and leave the Fermi level within 0.5 eV of the overlap. At 600 and 900 K it is still rising at one of those limits. At 300 K there is no such doping. At 600 and 900 K its coefficient is under 100 μV/K in size, so the carriers' own conduction of heat would leave a poor thermoelectric."]}, "run_times": {"this_property": ["Our DFT code, r²SCAN single point with band energies, 8 runs (5 atoms, 686 k-points): from 9 s (bands at 8 k-points) to 19 s (bands at 257 k-points) on 4 vCPUs (Intel Xeon), summing to 1.8 min.", "Gaussian-process model of a hybrid's correction to the bands, 4 runs: 2 s each on 4 vCPUs (AMD EPYC), summing to 8 s.", "Our DFT code, HSE06 single point with band energies, 3 runs (5 atoms, 5×5×5 k-mesh, light settings): from 61 s (bands at 20 k-points) to 82 s (bands at 28 k-points) on 16 vCPUs, summing to 3.5 min.", "BoltzTraP2, band interpolation and Boltzmann transport (5 atoms, 10 bands, 645 irreducible k-points): 31 s on 4 vCPUs (AMD EPYC).", "BoltzTraP2, band interpolation and search for valleys (5 atoms, 10 bands, 645 irreducible k-points): 24 s on 4 vCPUs (AMD EPYC).", "Together these used 67 vCPU-minutes."]}}